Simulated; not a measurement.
{"formula": "GeTe", "space_group": "R3m", "property": "a dopant's or impurity's charge states, levels and formation energy", "of": {"defect": "H on Te's site"}, "series": ["Guests on Te's site in GeTe (R3m)", "H on Te's site in different crystals"], "results": {"r²SCAN+rVV10": {"method": {"name": "r²SCAN+rVV10 supercell at one k-point, searched from several starting structures in PBEsol, corrected for its size, and set against HSE06's band edges, with the energies of the states that are stable or nearly so from a larger supercell of 100 atoms at four k-points", "program": "VASP 6.6.1 for the supercells and the alignment of the band edges, and our DFT code for the host's permittivities, gap in HSE06 and competing phases, with our own scripts for the search, the relaxations and the size correction", "known_error": "As it's run here, 16 levels of single donors were 0.12 eV from measured ones on average, or 39% of their mean depth. It gave no value for 4 more, which may be the harder ones. For impurities of all sorts it missed our pass mark in Ge, since it lacked over a fifth of the levels and it often mistook the change from one guest to another: 29 levels were 24% of the gap off on average, and mostly too high. The tests of the method as it's run here weren't blind: the calculation, and our rules for which values count, were refined after results on those cases had been seen, though nothing was fitted to them. With earlier builds and no larger supercell, a blind test missed our pass mark on 20 donors, whose depths were 0.15 eV from measured ones on average (75% of the mean depth). Formation energies were checked only for 8 interstitial 3d metals in Si, and were 0.43 eV (16%) from measured ones on average, and mostly too low.", "formation_energies": "They are VASP's, all raised by 0.01 eV, which is our DFT code's difference from it on single points at a charge of −1, each with its own elements. That is because VASP's PAW files here are lighter."}, "values": {"host_band_gap_in_HSE06_eV": 0.72, "stable_charges": [1, -1], "further_charges_may_be_stable": true, "transition_levels": [{"charges": "+1/-1", "above_valence_band_eV": 0.06, "below_conduction_band_eV": 0.66}], "formation_energy_with_fermi_level_at_valence_band_top_eV": {"+1": 2.61, "-1": 2.73}, "formation_energy_with_fermi_level_in_mid_gap_eV": null, "growth_for_these_energies": {"favours_the_defect": "most", "chemical_potentials_from_elements_at_0_K_eV": {"H": -0.71, "Te": -0.08}, "in_equilibrium_with": ["elemental Ge", "H₂ gas at 1000 K and 1 bar"]}}, "bader_charges": {"method": "Bader's partition of r²SCAN+rVV10's density in our DFT code, on VASP's structures and spins, in units of e. They are usually much smaller than formal charges.", "by_the_cell's_charge": {"+1": {"guest": -0.37, "atom_that_it_replaces": -0.39, "nearest_neighbours": [{"element": "Ge", "count": 1, "mean_charge": 0.54, "in_the_perfect_crystal": 0.39}]}, "−1": {"guest": -0.34, "atom_that_it_replaces": -0.39, "nearest_neighbours": [{"element": "Ge", "count": 2, "mean_charge": 0.3, "in_the_perfect_crystal": 0.39}]}}}, "second_code": {"method": "Our DFT code repeated the stable states in r²SCAN+rVV10 as single points on VASP's structures and spins, with its own PAW files and its own energies of the elements. It then searched each for a lower electronic state, with the spin free and the atoms held. The structures, the band edges, any change in a larger supercell and any hydrogen-like estimate are taken from the first calculation, so those aren't checked.", "levels_above_valence_band": {"(+1/−1)": {"VASP_eV": 0.06, "dft_eV": 0.06, "difference_as_percent_of_the_gap": -0.1}}, "search_by_charge": {"+1": "It found no state more than 0.05 eV lower.", "−1": "It found no state more than 0.05 eV lower."}}}, "HSE06": {"method": {"name": "HSE06 supercell at one k-point, with the atoms relaxed from where r²SCAN+rVV10 left them after a search in PBEsol, and corrected for its size, with r²SCAN+rVV10's changes of energy in a larger supercell of 100 atoms at four k-points", "program": "Our DFT code, after the semilocal runs in VASP 6.6.1, with our own scripts for the search, the relaxations and the size correction", "known_error": "As it's run here, 19 levels of single donors were 0.10 eV from measured ones on average, or 32% of their mean depth. It gave no value for 1 more, which may be the harder ones. For impurities of all sorts it missed our pass mark in Ge, since it lacked over a fifth of the levels and it often mistook the change from one guest to another: 30 levels were 24% of the gap off on average, and mostly too high. The tests of the method as it's run here weren't blind: the calculation, and our rules for which values count, were refined after results on those cases had been seen, though nothing was fitted to them. With an earlier build of VASP, no larger supercell and the atoms held, a blind test missed our pass mark on 20 donors, whose depths were 0.13 eV from measured ones on average (59% of the mean depth)."}, "values": {"host_band_gap_eV": 0.72, "stable_charges": [1, -1], "further_charges_may_be_stable": true, "transition_levels": [{"charges": "+1/-1", "above_valence_band_eV": 0.02, "below_conduction_band_eV": 0.7, "doubt": "One of its states may have a widely spread carrier, so it is less sure"}]}}, "DD-RSH-CAM": {"method": {"name": "DD-RSH-CAM supercell at one k-point, with the atoms relaxed from where r²SCAN+rVV10 left them after a search in PBEsol, and corrected for its size, with r²SCAN+rVV10's changes of energy in a larger supercell of 100 atoms at four k-points", "program": "Our DFT code, after the semilocal runs in VASP 6.6.1, with our own scripts for the search, the relaxations and the size correction", "known_error": "As it's run here, 20 levels of single donors were 0.15 eV from measured ones on average, or 50% of their mean depth, and mostly too deep. For impurities of all sorts it missed our pass mark in Ge, since it lacked over a fifth of the levels and it often mistook the change from one guest to another: 30 levels were 23% of the gap off on average, and mostly too high. The tests of the method as it's run here weren't blind: the calculation, and our rules for which values count, were refined after results on those cases had been seen, though nothing was fitted to them. With an earlier build of VASP, no larger supercell and the atoms held, a blind test missed our pass mark on 17 donors, whose depths were 0.19 eV from measured ones on average (79% of the mean depth)."}, "values": {"host_band_gap_eV": 0.54, "stable_charges": [0, -1], "further_charges_may_be_stable": true, "transition_levels": [{"charges": "0/-1", "rests_on": "a hydrogen-like model with r²SCAN's band mass", "above_valence_band_eV": 0.0, "below_conduction_band_eV": 0.54, "kind": "shallow acceptor"}]}}}, "agreement": "The functionals r²SCAN+rVV10, HSE06 and DD-RSH-CAM agree that this defect can turn negative (an acceptor level), but not on whether it can also turn positive (a donor level): in r²SCAN+rVV10 and HSE06 it is stable at a charge of +1 and −1; in DD-RSH-CAM at 0 and −1. A level counts here however deep it is, and needn't dope the crystal. Further charges may be stable in each. The one level that can be compared is (+1/−1): r²SCAN+rVV10 and HSE06 put it 8% and 3% of the way up their gaps, and differ by 5% of the gap. These results aren't independent: the hybrids start from r²SCAN+rVV10's structures and spins, or from each other's, and try no other charge, and r²SCAN+rVV10 takes HSE06's band edges.", "explaining_quantities": {"about": "These are for the first supercell, and the charges that came out stable, except those whose energy is only an estimate. Each functional relaxes from the last one's structure, and stops once it's predicted to gain under 8 meV more (16 in r²SCAN, after its first step), so distances may be a few hundredths of an Å off its own minimum, or still the last one's. One k-point can split bonds that should be equal, by as much as 6% for a soft centre in a narrow gap, and so a splitting of that size doesn't show a real distortion. A guest's move off its site may be false too. Orbitals are Kohn–Sham ones at the supercell's one k-point, which misses the band edges, and count from that functional's own valence-band top with no correction for the cell's charge, so they aren't transition levels. The nearest atoms needn't all be bonded.", "host_band_edges_on_r²SCAN+rVV10's_structure_with_the_mean_potentials_aligned": {"r²SCAN+rVV10": {"valence_band_top_eV": 0.0, "conduction_band_bottom_eV": 0.52}, "HSE06": {"valence_band_top_eV": -0.11, "conduction_band_bottom_eV": 0.61}}, "host_static_permittivity_in_r²SCAN_principal_values": [39.2, 105.8, 105.8], "r²SCAN+rVV10": {"moments_and_shares": "within VASP's atomic spheres", "nearest_atoms_of_the_replaced_atom_Å": {"Ge": [2.8, 2.86, 2.86, 3.17, 3.18, 3.23]}, "by_charge": {"+1": {"nearest_atoms_Å": {"Ge": [1.61, 3.41, 3.43, 3.49], "Te": [3.41, 3.41]}, "guest_off_its_site_Å": 1.13, "largest_move_of_a_host_atom_Å": 0.32, "the_cell's_moment_μB": 0, "highest_filled_orbital": {"eV": -0.39, "percent_on_the_guest": 0}, "lowest_empty_orbital": {"eV": 0.67, "percent_on_the_guest": 0}}, "-1": {"nearest_atoms_Å": {"Ge": [1.74, 1.78, 3.07, 3.1], "Te": [3.31, 3.32]}, "guest_off_its_site_Å": 1.29, "largest_move_of_a_host_atom_Å": 3.46, "the_cell's_moment_μB": 0, "highest_filled_orbital": {"eV": -0.42, "percent_on_the_guest": 0}, "lowest_empty_orbital": {"eV": 0.22, "percent_on_the_guest": 0}}}}, "HSE06": {"moments_and_shares": "Hirshfeld's and Voronoi's, in our DFT code", "nearest_atoms_of_the_replaced_atom_Å": {"Ge": [2.8, 2.86, 2.86, 3.18, 3.18, 3.23]}, "by_charge": {"+1": {"nearest_atoms_Å": {"Ge": [1.62, 3.46, 3.47, 3.49], "Te": [3.38, 3.38]}, "guest_off_its_site_Å": 1.13, "largest_move_of_a_host_atom_Å": 0.35, "the_cell's_moment_μB": 0, "highest_filled_orbital": {"eV": -0.46, "percent_on_the_guest": 1}, "lowest_empty_orbital": {"eV": 0.94, "percent_on_the_guest": 2}}, "-1": {"nearest_atoms_Å": {"Ge": [1.72, 1.83, 3.08, 3.09], "Te": [3.31, 3.33]}, "guest_off_its_site_Å": 1.26, "largest_move_of_a_host_atom_Å": 3.51, "the_cell's_moment_μB": 0, "highest_filled_orbital": {"eV": -0.47, "percent_on_the_guest": 1}, "lowest_empty_orbital": {"eV": 0.52, "percent_on_the_guest": 3}}}}, "DD-RSH-CAM": {"moments_and_shares": "Hirshfeld's and Voronoi's, in our DFT code", "nearest_atoms_of_the_replaced_atom_Å": {"Ge": [2.81, 2.87, 2.87, 3.17, 3.17, 3.21]}, "by_charge": {"-1": {"nearest_atoms_Å": {"Ge": [1.68, 1.85, 3.06, 3.08], "Te": [3.33, 3.35]}, "guest_off_its_site_Å": 1.24, "largest_move_of_a_host_atom_Å": 3.48, "the_cell's_moment_μB": 0, "highest_filled_orbital": {"eV": -0.46, "percent_on_the_guest": 1}, "lowest_empty_orbital": {"eV": 0.32, "percent_on_the_guest": 3}}}}}, "structure": {"host": {"relaxed_in": "r²SCAN+rVV10", "relaxed_by": "our DFT code", "cell": {"a": 4.171, "c": 10.808}, "sites": [["Ge", "3a", 0, 0, 0], ["Te", "3a", 0, 0, 0.4678]], "starting_structure": "a calculated one from the Materials Project"}, "defect_in_r²SCAN+rVV10": {"supercell_vectors_Å": [[0.0, 0.0, -10.808], [10.428, 6.021, -3.603], [0.0, -12.042, -3.603]], "the_16_nearest_atoms_from_the_guest_by_charge_Å": {"+1": [["Ge", 1.16, 0.67, -0.89], ["Te", 3.32, -0.43, 0.61], ["Ge", -0.86, -3.13, -1.04], ["Te", 1.28, 3.1, 0.61], ["Ge", -3.16, 0.83, -1.04], ["Ge", 1.27, -1.68, 2.79], ["Ge", -0.83, 1.96, 2.79], ["Te", 1.32, -1.61, -2.92], ["Te", -0.74, 1.97, -2.91], ["Ge", -2.87, -1.65, 2.76], ["Te", 1.27, -4.08, 0.62], ["Te", -2.91, 3.16, 0.62], ["Ge", 3.23, -2.85, -0.89], ["Ge", -0.86, 4.24, -0.88], ["Te", -2.88, -1.65, -2.97], ["Ge", -0.84, -0.48, -4.44]], "-1": [["Ge", -0.43, 1.17, 1.21], ["Ge", -0.02, -1.51, -0.95], ["Ge", -2.01, 2.25, -0.61], ["Ge", 1.8, 0.07, 2.52], ["Te", -2.09, -2.5, 0.62], ["Te", 2.1, -2.5, 0.62], ["Ge", -2.05, -0.07, 2.8], ["Te", -2.03, -0.05, -2.97], ["Te", 2.13, -0.03, -2.97], ["Te", 4.16, 1.14, 0.66], ["Te", -4.21, 1.12, 0.67], ["Ge", 0.0, 3.52, 2.65], ["Te", 0.01, -1.28, 4.24], ["Ge", 4.19, -1.29, -0.82], ["Ge", -4.26, -1.33, -0.93], ["Ge", -0.01, -3.72, 2.68]]}}}, "notes": {"on all the methods": ["Charges from +1 to −1 were calculated, in a supercell of 50 atoms whose images lie 10.8 Å apart. There, at one mean-value k-point, away from Γ, VASP relaxed 59 defect structures with PBEsol, and then, with r²SCAN+rVV10, the best at each charge that the defect held. A relaxation stops, often at its first step in the second functional, once it is predicted to gain under 4 meV more in the first or 8 meV in the second (16 after its first step), and that gain is counted. One that runs out of steps may have up to 50 meV left. The size correction (after Kumagai and Oba) uses a static permittivity of 39 to 106 by axis. Of the structures in PBEsol, 36 began from random distortions, at charges of +1, 0 and −1, and one of these came to no usable end. Where PBEsol left other forms near the best there, the lowest few were relaxed in r²SCAN+rVV10 too. Last, six in PBEsol began from the best structure of a nearby charge. That stage, with its finds carried to nearby charges, lowered the first supercell's own state by 0.72 eV at −1.", "Only the nearest neighbours are listed, so longer bonds may be left out.", "Every value leaves out spin–orbit coupling, which in r²SCAN+rVV10 narrows the host's gap by 0.10 eV (20%).", "The host was relaxed with its symmetry kept. On a coarser k-mesh that both codes took, VASP's gap with the supercell's PAW files differs from our DFT code's in HSE06 by −0.020 eV (−2.7%), and in DD-RSH-CAM by +0.030 eV (+5.5%).", "DD-RSH-CAM's share of exact exchange comes from the electronic permittivity in r²SCAN, and wasn't made self-consistent. Fitted to the screening in the random-phase approximation on r²SCAN's bands, its inverse range is 1.21 Å⁻¹.", "The search can still miss a lower structure. In 91 settled defects of a random sample, twelve further random starting structures at each charge that they held lowered the least energy at some Fermi level by over 0.1 eV in 11, in r²SCAN's first supercell. The median of those falls was 0.4 eV (17% of the gap), and the largest 1.9 eV. Counting unstable charges too, 27 of 424 states fell by over 0.1 eV. This record's values include no such further random structures.", "To scale any error here, 0.1 eV is 14% of this crystal's gap in HSE06. The tests and other runs of ours that the methods' notes cite mostly used earlier builds of the programs."], "on r²SCAN+rVV10": ["Aligned by the mean electrostatic potential, HSE06's valence-band top lies 0.11 eV below r²SCAN+rVV10's, and its conduction-band bottom 0.09 eV above r²SCAN+rVV10's, whose gap is 0.52 eV with the supercell's settings. Unless it is said below, a deep level stays put while those edges move, so its depth changes by that edge's shift.", "With r²SCAN+rVV10, VASP also relaxed the states that are stable or nearly so in a larger supercell, of 100 atoms whose images lie 14.0 Å apart, and corrected them likewise. That changed their energies by −0.05 eV at +1, −0.09 eV at 0 and −0.01 eV at −1. In that cell they and the perfect crystal were last relaxed with four k-points in place of one, which by itself changed their energies by up to 0.11 eV, except that a state with a trapped or a widely spread carrier kept one, and takes that change from a state without it. One k-point had distorted the perfect crystal there, by 0.06 Å (root mean square), which the four undid. The first supercell keeps such a distortion, of 0.04 Å in r²SCAN+rVV10, so its structures are less sure. The results include those changes, while the structures are the first cell's. Any other charge takes the change of the nearest one that was repeated. Counting from the valence-band top, the first cell alone gave (+1/−1) at 0.04 eV.", "The level (+1/−1) takes more than one electron at once, but there the charge 0 lies 0.06 eV higher by a hydrogen-like estimate, so near that a negative U isn't shown. At a charge of −1 the hole has a wide orbital made of the band's own states, so that hole's energy is counted from the valence-band top, and moves with it from r²SCAN to HSE06.", "At a charge of +1, it has 1 Ge at 1.61 Å, where Te had 6 Ge at 2.81 to 3.23 Å (of which 5 Ge are now 3.41 to 4.31 Å away), and lies 1.1 Å off the site. At a charge of −1, it has 3 Ge at 1.74 to 3.10 Å, where Te had 6 Ge at 2.81 to 3.23 Å (of which 3 Ge are now 3.07 to 4.41 Å away), and lies 1.3 Å off the site, and one Ge atom has moved 3.5 Å towards the defect's site.", "The search stops at a charge of −1, though the defect may have room for more electrons. So a level may be missing, and the formation energy too high where the Fermi level is high.", "These numbers aren't settled, and are only for information. In mid-gap the formation energy came out at 2.37 eV.", "H₂ is taken as no richer than at 1000 K and 1 bar, and all else is at 0 K.", "The level (+1/−1) lies so near the valence-band top that the charge +1 may not be stable.", "The chemical potentials rest on energies at 0 K in r²SCAN+rVV10, by our DFT code, of the elements, the host and any competing phases, each relaxed within its symmetry and searched for lower magnetic states in small cells. Those phases were picked from lists of known and predicted crystals by earlier calculations and learned potentials' estimates, so one may have been missed. Unmeasured cells that seem to be only the host with a little of the guest weren't counted."], "on HSE06": ["Our DFT code then relaxed the perfect cell and three of the defect's structures in HSE06, on the same lattice but without dispersion forces. The perfect cell's atoms moved by up to 0.01 Å, which gained 0.01 eV, and the defect's structures were given the same moves beforehand. The valence-band top and the gap of 0.72 eV are HSE06's by our DFT code for the crystal's own cell, whose atoms were relaxed likewise, but on a k-mesh and with its symmetry kept. That hardly changed the gap.", "At each structure's end our DFT code searched for a lower electronic state, with the net spin free. The atoms were held in that search, so it can miss a state that is lower only once they have moved. For the states that count it found none more than 0.03 eV lower.", "With r²SCAN+rVV10, VASP also relaxed the states that are stable or nearly so in a larger supercell, of 100 atoms whose images lie 14.0 Å apart, and corrected them likewise. That changed their energies by −0.05 eV at +1, −0.09 eV at 0 and −0.01 eV at −1. In that cell they and the perfect crystal were last relaxed with four k-points in place of one, which by itself changed their energies by up to 0.11 eV, except that a state with a trapped or a widely spread carrier kept one, and takes that change from a state without it. One k-point had distorted the perfect crystal there, by 0.06 Å (root mean square), which the four undid. The first supercell keeps such a distortion, of 0.04 Å in r²SCAN+rVV10, so its structures are less sure. HSE06 wasn't run in that cell, and its energies at those charges are given the same changes. Any other charge takes the change of the nearest one that was repeated.", "As the Fermi level rises through the gap, the defect's charge goes from +1 to −1. (+1/−1) lies 0.02 eV above the valence-band top and 0.70 eV below the conduction-band bottom. It takes more than one electron at once, but there the charge 0 lies 0.02 eV higher by a hydrogen-like estimate, so near that a negative U isn't shown.", "Counting from the valence-band top, the study from r²SCAN+rVV10's energies, in the same gap, has (+1/−1) at 0.06 eV.", "At a charge of +1, it has 1 Ge at 1.62 Å, where Te had 6 Ge at 2.81 to 3.24 Å (of which 5 Ge are now 3.46 to 4.34 Å away), and lies 1.1 Å off the site. At a charge of −1, it has 3 Ge at 1.72 to 3.09 Å, where Te had 6 Ge at 2.81 to 3.24 Å (of which 3 Ge are now 3.08 to 4.39 Å away), and lies 1.3 Å off the site, and one Ge atom has moved 3.5 Å towards the defect's site.", "The defect's own relaxation in HSE06 gained 0.02 eV at +1, 0.02 eV at 0 and 0.03 eV at −1.", "The search stops at a charge of −1, though the defect may have room for more electrons. So a level may be missing where the Fermi level is high.", "The level (+1/−1) lies so near the valence-band top that the charge +1 may not be stable."], "on DD-RSH-CAM": ["Our DFT code then relaxed the perfect cell and three of the defect's structures in DD-RSH-CAM, on the same lattice but without dispersion forces. The perfect cell's atoms moved by up to 0.01 Å, which gained 0.01 eV, and the defect's structures were given the same moves beforehand. The valence-band top and the gap of 0.54 eV are DD-RSH-CAM's by our DFT code for the crystal's own cell, whose atoms were relaxed likewise, but on a k-mesh and with its symmetry kept. That narrowed the gap by 0.01 eV. DD-RSH-CAM's share of exact exchange falls from 100% at short range to 3% at long range, which is the inverse of the crystal's electronic permittivity, and is half way between at 0.4 Å.", "At each structure's end our DFT code searched for a lower electronic state, with the net spin free. The atoms were held in that search, so it can miss a state that is lower only once they have moved. For the states that count it found none more than 0.03 eV lower.", "With r²SCAN+rVV10, VASP also relaxed the states that are stable or nearly so in a larger supercell, of 100 atoms whose images lie 14.0 Å apart, and corrected them likewise. That changed their energies by −0.05 eV at +1, −0.09 eV at 0 and −0.01 eV at −1. In that cell they and the perfect crystal were last relaxed with four k-points in place of one, which by itself changed their energies by up to 0.11 eV, except that a state with a trapped or a widely spread carrier kept one, and takes that change from a state without it. One k-point had distorted the perfect crystal there, by 0.06 Å (root mean square), which the four undid. The first supercell keeps such a distortion, of 0.04 Å in r²SCAN+rVV10, so its structures are less sure. DD-RSH-CAM wasn't run in that cell, and its energies at those charges are given the same changes. Any other charge takes the change of the nearest one that was repeated.", "As the Fermi level rises through the gap, the defect's charge goes from 0 to −1. (0/−1) is shallow: no deeper state of its hole was found, and a hydrogen-like model with a calculated band mass of 0.18 free-electron masses binds it by under 0.01 eV. No positive state was found to be stable in the gap (though the crossing (+1/−1) lies only 0.10 eV inside the valence band).", "Counting from the valence-band top, the study from r²SCAN+rVV10's energies, in HSE06's gap of 0.7 eV, has (+1/−1) at 0.06 eV. That puts (+1/−1) 0.66 eV below HSE06's conduction-band bottom.", "At a charge of −1, it has 3 Ge at 1.68 to 3.08 Å, where Te had 6 Ge at 2.82 to 3.22 Å (of which 3 Ge are now 3.06 to 4.36 Å away), and lies 1.2 Å off the site, and one Ge atom has moved 3.5 Å towards the defect's site.", "At a charge of +1 it can rearrange, but the best such structure that was found misses being stable by 0.19 eV where it comes nearest: it has 1 Ge at 1.64 Å, where Te had 6 Ge at 2.82 to 3.22 Å (of which 5 Ge are now 3.43 to 4.34 Å away), and lies 1.1 Å off the site.", "The defect's own relaxation in DD-RSH-CAM gained 0.01 eV at +1, 0.01 eV at 0 and 0.01 eV at −1.", "The search stops at a charge of −1, though the defect may have room for more electrons. So a level may be missing where the Fermi level is high.", "A shallow level's depth isn't the hybrid's own, since the model takes the mass and permittivity that the study in r²SCAN used."]}, "run_times": ["HSE06 single point, with a search for lower states, in our DFT code (50 atoms): 13 s on one H200.", "HSE06 relaxation, with a search for lower states, in our DFT code, 4 runs (50 atoms): 11 to 27 s each on one H200.", "HSE06 band edges of the host in our DFT code, 2 runs (2 atoms): 9 to 24 s each on 16 vCPUs (AMD EPYC).", "HSE06 relaxation of the host's own cell in our DFT code (2 atoms): 12 s on 8 vCPUs (AMD EPYC).", "DD-RSH-CAM single point, with a search for lower states, in our DFT code (50 atoms): 18 s on one H200.", "DD-RSH-CAM relaxation, with a search for lower states, in our DFT code, 4 runs (50 atoms): 20 to 30 s each on one H200.", "DD-RSH-CAM band edges of the host in our DFT code, 2 runs (2 atoms): 21 to 67 s each on 16 vCPUs (AMD EPYC, Intel Xeon).", "DD-RSH-CAM relaxation of the host's own cell in our DFT code (2 atoms): 9 s on 8 vCPUs (AMD EPYC).", "HSE06 single point of a reference in our DFT code, 2 runs (2 to 3 atoms): 5 to 46 s each on 8 vCPUs (AMD EPYC).", "r²SCAN+rVV10 single point, with a search for lower states, in our DFT code, 3 runs (50 atoms): 47 to 50 s each on 8 vCPUs (AMD EPYC).", "r²SCAN+rVV10 single point of a reference in our DFT code, 2 runs (2 to 3 atoms): 4 to 7 s each on 8 vCPUs (AMD EPYC)."]}